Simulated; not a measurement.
{"formula": "BaSrZnN2", "space_group": "I4mm", "property": "piezoelectric response", "method": {"name": "r²SCAN, from the Berry phases and stresses of strained cells, the Born charges and the vibrations at Γ, at 0 K", "program": "dft", "known_error": "In our tests of r²SCAN on three crystals like wurtzite, d₃₃ was 2 to 20% from the measured one, and a soft crystal's coefficients, or those whose electrons' and atoms' parts largely cancel, can be much further off."}, "notes": ["The coefficients are the independent ones of one domain, in Voigt's notation, with x along a and y in the plane of a and b. e is for a held strain, and d for a free crystal. Both change sign in the inverted crystal."], "structure": {"cell": {"a": 4.03, "c": 12.841}, "sites": [["Ba", "2a", 0, 0, 0], ["Sr", "2a", 0, 0, 0.3144], ["Zn", "2a", 0, 0, 0.6547], ["N", "2a", 0, 0, 0.5131], ["N", "2a", 0, 0, 0.7963]], "relaxed_in": "r²SCAN", "starting_structure": "a calculated one from the Open Quantum Materials Database"}, "values": {"largest_longitudinal_e_C_per_m2": 0.4, "largest_longitudinal_d_pC_per_N": 5.6, "largest_shear_d_pC_per_N": 12.0, "size_of_hydrostatic_d_pC_per_N": 4.1, "largest_longitudinal_g_mV_m_per_N": 33.4, "largest_thickness_coupling_k2_percent": 0.7, "largest_shear_thickness_coupling_k2_percent": 1.9, "largest_clamped_film_e31f_C_per_m2": 0.52, "largest_harvesting_figure_GPa": 1.7, "e_C_per_m2": {"e15": 0.21, "e31": 0.4, "e33": -0.41}, "d_pC_per_N": {"d15": 12.0, "d31": 4.8, "d33": -5.6}, "elastic_constants_GPa": {"C11": 103, "C12": 29.9, "C13": 43.5, "C33": 147, "C44": 17.9, "C66": 41.4}}, "ground_state": {"method": "r²SCAN", "program": "dft", "energy_above_hull_meV_per_atom": 33, "magnetic_order": "none"}, "notes_on_the_results": {"notes": ["The longitudinal e is largest in size along c, at −0.40 C/m². Of that, +0.19 comes from the electrons with the atoms held, and −0.59 from the atoms' shifts, to which the vibration at 649 cm⁻¹ (84% N and 16% Zn, by kinetic energy) gives −0.72.", "A plate's most nearly longitudinal thickness vibration has a coupling k² of up to 0.7%, with the plate's normal along c. Along it, the static permittivity with the cell held is 18.2, and the stiffness against stretching is 147 GPa. A shear thickness vibration's k² is up to 1.9%, with the normal along (x, y, z) = (0.50, 0.00, 0.87). Its motion is along (x, y, z) = (0.95, 0.00, −0.30), with an e of 0.33 C/m² in size and a stiffness at zero field of 30.8 GPa. The static permittivity along that normal is 20.4.", "In a film that its substrate holds in the plane, the transverse coefficient e₃₁,f, which is the charge on its faces for a stretch in the plane, is up to 0.52 C/m² in size, with the film's normal along c. With that normal, e₃₁,f is +0.52 C/m² for any stretch in the plane. Of the +0.52, −0.03 comes from the electrons with the atoms held, and +0.55 from the atoms' shifts, to which the vibration at 177 cm⁻¹ (47% Zn, 28% Sr and 19% N, by kinetic energy) gives +0.47. The harvesting figure e₃₁,f²/ε is up to 1.7 GPa, with the normal along c, where the film's relative permittivity is 18.4.", "In size, the largest longitudinal d is 5.6 pC/N, along c. The largest voltage coefficient g of a plate with electrodes on its faces, which is d over the free crystal's permittivity, both along its normal, is 33.4 mV m/N, along c. The largest shear coefficient of any cut is 12.0 pC/N in size, with the field along any direction normal to c, and the shear in a plane that contains the field. The hydrostatic coefficient, which is the polarisation that an equal pressure on all sides gives, is 4.1 pC/N in size. For a field along the polar axis, in whichever sense gives the larger result, the least of the three principal strain coefficients is −4.8 pC/N.", "The remaining notes are on the crystal's structure and ground state.", "At its size, the gap in r²SCAN is typically 20 to 40% too narrow, by our tests, and can be under half the real one."]}, "run_times": {"this_property": ["r²SCAN DFPT Γ-point phonons, permittivity and Born charges with their ground state (5 atoms, 243 k-points, further k-points of its own for the field's response): 18 s on 16 vCPUs (Intel Xeon).", "r²SCAN single point with Berry-phase polarisation, 5 runs (5 atoms, 8×8×8 k-mesh): 17 to 32 s each on 4 vCPUs (Intel Xeon), summing to 2.1 min.", "Together these used 13 vCPU-minutes."]}}